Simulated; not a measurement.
{"formula": "Rb2U3O8(TeO3)2", "space_group": "P-1", "property": "electric field gradients and quadrupole couplings", "method": {"name": "r²SCAN", "program": "dft", "known_error": "In our tests on 74 crystals, 83 quadrupole couplings of various elements lay typically 10% from the measured ones, and within 25% four times in five, though small ones can be far off."}, "notes": ["The gradients are for atoms at rest. Vzz is the tensor's principal value of largest size. A coupling is the size of eQVzz/h, for the isotope's tabulated quadrupole moment Q (Stone, IAEA, INDC(NDS)-0833, 2021). A site's number counts its element's sites in the structure's order. The gradients are calculated with harder PAW data than usual, which can change the gradients at elements other than U by about a tenth.", "Spin–orbit coupling is left out, which can move the gradients at and beside U and Te. In our tests it moved some heavy elements' by next to nothing, and Bi's in Bi₂Se₃ by over half.", "The remaining notes are on the crystal's structure and ground state.", "Where empty 5f levels set the gap, that in r²SCAN can be far narrower than a hybrid functional's, and we haven't tested it against measurement.", "With spin–orbit coupling a gap in r²SCAN is usually too narrow, so it needn't be nearer the real one than the gap without."], "caution": "Some of these results are doubtful; see the notes after them.", "values": {"sites": {"Rb": {"Vzz_1e21_V_per_m2": 1.58, "asymmetry": 0.64, "isotope": "87Rb", "quadrupole_coupling_size_MHz": 5.11, "highest_NQR_line_MHz": 2.72}, "U1": {"Vzz_1e21_V_per_m2": -92.3, "asymmetry": 0.54, "Vzz_axis": "at 89° to its shortest bond (to O)"}, "U2": {"Vzz_1e21_V_per_m2": 81.8, "asymmetry": 0.07, "Vzz_axis": "towards a neighbouring O"}, "Te": {"Vzz_1e21_V_per_m2": -49.5, "asymmetry": 0.23}, "O1": {"Vzz_1e21_V_per_m2": 9.86, "asymmetry": 0.31, "isotope": "17O", "quadrupole_coupling_size_MHz": 6.11, "highest_NQR_line_MHz": 1.8}, "O2": {"Vzz_1e21_V_per_m2": -1.5, "asymmetry": 0.63, "isotope": "17O", "quadrupole_coupling_size_MHz": 0.931, "highest_NQR_line_MHz": 0.262}, "O3": {"Vzz_1e21_V_per_m2": 10.3, "asymmetry": 0.29, "isotope": "17O", "quadrupole_coupling_size_MHz": 6.35, "highest_NQR_line_MHz": 1.87}, "O4": {"Vzz_1e21_V_per_m2": -3.75, "asymmetry": 0.05, "isotope": "17O", "quadrupole_coupling_size_MHz": 2.32, "highest_NQR_line_MHz": 0.696}, "O5": {"Vzz_1e21_V_per_m2": 10.7, "asymmetry": 0.26, "isotope": "17O", "quadrupole_coupling_size_MHz": 6.62, "highest_NQR_line_MHz": 1.96}, "O6": {"Vzz_1e21_V_per_m2": 1.44, "asymmetry": 0.24, "isotope": "17O", "quadrupole_coupling_size_MHz": 0.891, "highest_NQR_line_MHz": 0.264}, "O7": {"Vzz_1e21_V_per_m2": 1.05, "asymmetry": 0.83, "isotope": "17O", "quadrupole_coupling_size_MHz": 0.648, "highest_NQR_line_MHz": 0.176}}}, "structure": {"cell": {"a": 7.016, "b": 7.211, "c": 8.219, "alpha": 106.64, "beta": 101.5, "gamma": 98.88}, "sites": [["Rb", "2i", 0.2971, 0.6139, 0.1681], ["U", "1a", 0, 0, 0], ["U", "2i", 0.3971, 0.8287, 0.765], ["Te", "2i", 0.1594, 0.3197, 0.4814], ["O", "2i", 0.0354, 0.7928, 0.7356], ["O", "2i", 0.0374, 0.2162, 0.9277], ["O", "2i", 0.1948, 0.5859, 0.4888], ["O", "2i", 0.3193, 0.9903, 0.0261], ["O", "2i", 0.3613, 0.2605, 0.3714], ["O", "2i", 0.3821, 0.0316, 0.6783], ["O", "2i", 0.395, 0.6108, 0.8372]], "relaxed_in": "r²SCAN", "starting_structure": "a measured one from the Crystallography Open Database"}, "ground_state": {"method": "r²SCAN", "program": "dft", "energy_above_hull_meV_per_atom": 0, "magnetic_order": "none"}, "notes_on_the_results": {"notes": ["Where the asymmetry is near 1, Vzz's sign and axis say little."]}, "run_times": {"this_property": ["r²SCAN single point with electric field gradients (21 atoms, 120 k-points, 800 eV cutoff): 1.8 min on 16 vCPUs (AMD EPYC)."]}}